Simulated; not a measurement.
{"formula": "PtGaF6", "space_group": "P-1", "property": "orbital make-up of the electronic states", "method": {"name": "r²SCAN, with Löwdin's projections of the states", "program": "our DFT code", "known_error": "In our tests on 61 crystals, our DFT code and VASP agreed within 0.05 eV on a centre and 1 point on a share nine times in ten, but another choice of orbitals often changes a share by 10 to 60% of itself, and typically moves a centre by 0.1 eV, or by 0.3 for an early metal's d and 0.7 for a metal's p."}, "notes": ["Our DFT code projects the states on free atoms' orbitals, made orthogonal by Löwdin's method, and our own script averages over energy, so counts and shares are approximate.", "A shell's centre is the mean energy of the middle 80% of its filled states, over all its element's atoms, and its marks are the means around their 10% and 90% points. Its count includes its share of the bonds, so a formally empty shell has one too.", "What a shell has below the lowest energy that is counted, as in the 2s bands of N, O and F, is left out, so its count can be short.", "Energies are from the valence-band top, and states are counted down to −12 eV, or −17 for Ga 4s. A shell may have gaps between its marks, so its centre is a mean and needn't be a level. Weight in a distant band can pull a mark far out, and the centre too.", "The shares of the highest filled and the lowest empty state are means over any states that are degenerate with them. Those within 0.3 eV can differ, since a flatter band nearby can outweigh that state.", "The rest of the states lies in shells that aren't named, such as most elements' outer s, or in no orbital, as between the atoms. Most metals' empty p shells aren't projected on, so their neighbours' counts and shares take in part of that weight.", "These states are calculated without spin–orbit coupling, which would split Pt 5d.", "The remaining notes are on the crystal's structure and ground state.", "With spin–orbit coupling a gap in r²SCAN is usually too narrow, so it needn't be nearer the real one than the gap without.", "The magnetic orders were compared without spin–orbit coupling, which is strong on Pt, and can change which is lowest.", "r²SCAN can choose the wrong magnetic order, or give one to a crystal that really has none."], "caution": "The crystal's structure or ground state is in some doubt; see the notes after the results.", "values": {"filled_shells": {"Pt 5d": {"electrons_per_atom": 7.8, "centre_eV": -2.58, "lower_mark_eV": -6.6, "upper_mark_eV": -0.6}, "Ga 4s": {"electrons_per_atom": 0.4, "centre_eV": -7.75, "lower_mark_eV": -8.5, "upper_mark_eV": -3.8}, "Ga 4p": {"electrons_per_atom": 0.5, "centre_eV": -5.74, "lower_mark_eV": -7.4, "upper_mark_eV": -2.8}, "F 2p": {"electrons_per_atom": 5.5, "centre_eV": -4.38, "lower_mark_eV": -6.9, "upper_mark_eV": -2.4}}, "shares_within_0.3_eV_of_the_valence_band_top_percent": {"Pt 5d": 56, "F 2p": 37, "Ga 4p": 1, "Ga 4s": 1, "the rest": 6}, "shares_within_0.3_eV_of_the_conduction_band_bottom_percent": {"Pt 5d": 66, "F 2p": 25, "Ga 4s": 2, "Ga 4p": 1, "the rest": 7}, "shares_of_the_highest_filled_state_percent": {"Pt 5d": 55, "F 2p": 38, "the rest": 6}, "shares_of_the_lowest_empty_state_percent": {"Pt 5d": 62, "F 2p": 25, "Ga 4s": 3, "Ga 4p": 1, "the rest": 8}}, "structure": {"cell": {"a": 4.914, "b": 4.977, "c": 5.329, "alpha": 63.29, "beta": 89.6, "gamma": 61.48}, "sites": [["Pt", "1a", 0, 0, 0], ["Ga", "1f", 0.5, 0, 0.5], ["F", "2i", 0.1113, 0.1487, 0.2511], ["F", "2i", 0.2488, 0.1578, 0.7414], ["F", "2i", 0.4323, 0.4422, 0.2762]], "relaxed_in": "r²SCAN", "starting_structure": "a calculated one from the Alexandria database"}, "ground_state": {"method": "r²SCAN", "program": "our DFT code", "energy_above_hull_meV_per_atom": 54, "magnetic_order": "antiferromagnetic"}, "notes_on_the_results": {"notes": ["The remaining notes are on the crystal's structure and ground state.", "Without a U, the gap in r²SCAN of a compound with moments on an open d shell can be several times too narrow."]}, "run_times": {"this_property": ["Our DFT code, r²SCAN single point with density of states (16 atoms, 108 k-points, 1,008-point k-mesh for the density of states, spin-polarised): 58 s on 16 vCPUs (AMD EPYC)."]}}